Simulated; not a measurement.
{"material": "amorphous SiO₂/largely crystalline HfO₂ with an oxide layer of 75% Mg and 25% Ge", "family": "dipole layers between amorphous silica and largely crystalline hafnia", "design": {"dopant": "Ge", "codopant": "Mg", "share": 75}, "added_cations_1e14_per_cm2": {"Ge": 1.81, "Mg": 5.44}, "method": "Learned potentials made this structure. NEP89 quenched the two films, and PET-MAD relaxed them, and then, with every mass set to 25 u, melted the middle of the stack at 5000 K, held it at 3200 K for 4.5 ps, cooled it to 1400 K in 9 ps and then to 100 K, and relaxed it. r²SCAN at 500 eV (PAW, Γ point, dipole correction) then relaxed it for up to 12 steps, towards 0.12 eV/Å. Atoms tagged 0 stayed where the potentials put them, and those tagged 2 moved as one body. The undoped stacks' and crystalline oxides' values were calculated beforehand in the DFT code, with the same PAW files. A threshold shift is the vacuum step of a blank, which is the same stack with a layer of HfO₂, less this stack's.", "check_against_measurements": "This method missed its check: for six elements, differences between mean shifts were 0.32 V off, where 0.25 was allowed and predicting no change gives 0.44. That supports a large change's direction, and not its size. The other quantities are unchecked. No measured shift was compared for Ge.", "limits": "There is no silicon channel, gate metal or fixed charge, and the layer was put at the interface by hand. The potentials have no explicit long-range electrostatics. PET-MAD's energies favour large dipoles more than r²SCAN's do, so it probably exaggerates differences between layers. The slab's free faces can set its gap. The melt's height is fixed by an assumed volume for each oxide, which the added thickness mostly repeats.", "note": "This is one small glass. Its step scatters from glass to glass by 0.6 to 1.2 V, depending on the layer, so only the mean of many is a prediction. A state's shares are as the DFT code divides it among the atoms, and another division would give other shares.", "zero_of_the_shifts": "The blank only adds HfO₂ to HfO₂, which should shift nothing, yet its vacuum step lies 0.26 ± 0.05 V from that of the stack with no layer, for an unknown cause. So the zero of these shifts is unsure by about that much, and those from the blank were mostly more negative than the measured ones.", "threshold_shift_of_all_cells_V": {"mean": -0.305, "standard_error": 0.086, "cells": 127, "mean_from_the_stack_with_no_layer": -0.042}, "r2SCAN": {"vacuum_step_hafnia_less_silica_eV": 0.347, "slab_gap_eV": 3.495, "highest_filled_state_shares": {"O": 0.95, "Si": 0.0, "Hf": 0.04, "Mg": 0.01, "Ge": 0.0}, "lowest_empty_state_shares": {"O": 0.62, "Si": 0.36, "Hf": 0.0, "Mg": 0.01, "Ge": 0.01}, "threshold_shift_V": -1.84, "largest_force_left_eV_per_angstrom": 0.084, "dopants": {"Ge": {"effective_coordination_number": 3.76, "oxygen_bond_angstrom": 1.753, "share_of_its_oxygens_on_Si": 0.25, "share_of_its_oxygens_on_Hf": 0.5}, "Mg": {"effective_coordination_number": 4.57, "oxygen_bond_angstrom": 2.038, "share_of_its_oxygens_on_Si": 0.29, "share_of_its_oxygens_on_Hf": 0.67}}, "Si_O_Si_bridges": 42, "oxygens_on_one_Si": 11, "O_O_bonds": 0}, "HSE06_on_that_structure": {"vacuum_step_hafnia_less_silica_eV": 0.299, "slab_gap_eV": 4.517}, "structure_from_the_learned_potentials": {"cell_angstrom": [10.5, 10.5, 28.0], "elements": "O Si Si O O Si Si O O Si O O Si O O O O O Si O O O O O O O O O Si O O Si O O O Si Si O O O Si O O O Si O O Si O O Si Si Si O Si O O O O Si O O Si Si Si O Si Si O O O O Hf Hf O Hf Hf O O O Hf Hf O O O O O O O O O O Hf O O O Hf Hf Hf O O O O O O Hf O Hf O O O O O O O O O Hf Hf Hf O O O Hf O O O Hf O O Hf Hf Hf O O Hf O O Hf O O Hf O Hf O Mg Mg Mg O O Ge O O O Ge Mg O O Mg O O Mg", "tags": "100010111110100100110000101010101110111100001000010111000110101000100110121112112212122212122221121221112221121211222221211111121211212222111122111111111111111111", "positions_angstrom": [[10.405, 0.09, 9.871], [2.773, 7.508, 5.982], [5.548, 6.995, 6.786], [3.584, 1.217, 7.727], [2.554, 1.484, 10.017], [3.217, 6.475, 8.492], [10.384, 4.736, 10.508], [3.466, 3.743, 10.962], [4.42, 10.008, 9.583], [4.721, 9.456, 11.108], [7.649, 2.637, 9.134], [2.497, 7.604, 7.581], [2.231, 2.685, 11.074], [8.548, 8.969, 5.824], [0.393, 4.509, 6.56], [8.873, 9.548, 11.661], [6.854, 7.806, 7.298], [10.115, 5.268, 8.923], [3.904, 1.021, 9.271], [4.636, 7.507, 13.914], [9.142, 8.653, 8.394], [6.147, 5.694, 6.024], [2.276, 0.732, 5.594], [8.913, 0.657, 7.361], [0.886, 3.474, 10.522], [10.33, 0.14, 5.216], [0.819, 10.112, 12.59], [8.212, 4.478, 7.268], [10.437, 9.82, 11.348], [4.796, 1.503, 5.444], [9.186, 4.425, 11.669], [2.027, 4.667, 6.514], [4.783, 7.842, 11.22], [7.677, 1.384, 12.191], [6.096, 4.179, 10.588], [0.05, 9.358, 8.814], [6.094, 3.208, 9.264], [3.516, 10.022, 11.959], [5.136, 1.994, 9.689], [2.468, 7.317, 12.373], [6.69, 4.342, 6.725], [7.545, 0.778, 5.1], [4.416, 7.71, 5.83], [2.776, 3.269, 6.104], [7.607, 0.05, 11.309], [5.593, 3.934, 7.867], [2.401, 5.958, 5.546], [9.656, 5.201, 7.376], [9.346, 6.672, 6.765], [6.633, 9.335, 14.903], [8.824, 0.057, 5.829], [4.834, 4.063, 11.757], [1.628, 7.152, 11.023], [0.71, 8.467, 10.33], [1.202, 10.078, 5.922], [2.55, 5.073, 8.002], [4.798, 6.534, 8.146], [0.507, 6.041, 11.234], [6.29, 7.434, 18.766], [6.364, 1.635, 5.857], [9.461, 2.514, 15.787], [6.475, 1.238, 7.44], [7.955, 3.07, 15.571], [3.366, 1.736, 6.211], [7.773, 1.135, 8.423], [0.888, 9.844, 7.512], [4.126, 7.054, 12.493], [8.456, 7.984, 7.09], [6.737, 3.186, 5.612], [4.581, 5.516, 12.36], [7.637, 0.147, 9.667], [1.851, 8.677, 5.328], [4.509, 3.281, 18.711], [4.551, 2.216, 22.474], [6.868, 1.877, 15.549], [7.955, 3.402, 18.782], [0.854, 8.437, 18.724], [2.8, 1.068, 22.898], [9.742, 7.377, 18.332], [8.291, 1.641, 18.008], [2.798, 10.134, 21.37], [6.303, 10.132, 21.369], [1.308, 7.059, 16.69], [4.55, 3.469, 20.892], [2.79, 7.41, 18.886], [6.302, 8.76, 22.839], [9.801, 8.758, 22.85], [8.061, 8.721, 20.887], [9.728, 6.019, 14.51], [2.798, 6.32, 22.899], [6.093, 10.032, 19.214], [4.55, 0.745, 21.083], [9.798, 4.879, 21.375], [8.05, 5.997, 21.079], [6.301, 1.067, 22.897], [2.606, 9.207, 14.752], [6.38, 0.797, 17.647], [4.55, 7.467, 22.471], [2.845, 6.017, 17.444], [1.042, 8.721, 20.887], [8.053, 3.471, 20.89], [0.762, 1.85, 17.612], [7.912, 9.731, 17.269], [4.518, 1.783, 17.309], [1.049, 0.748, 21.082], [2.797, 4.88, 21.377], [4.549, 5.994, 21.084], [1.16, 3.434, 18.793], [6.372, 4.768, 19.136], [6.302, 3.509, 22.845], [2.787, 2.185, 19.033], [8.052, 0.748, 21.078], [9.901, 9.854, 19.303], [1.095, 9.796, 17.225], [1.049, 3.47, 20.895], [2.796, 8.76, 22.838], [6.3, 6.319, 22.897], [8.052, 2.215, 22.472], [6.3, 4.881, 21.374], [6.19, 5.997, 17.417], [4.551, 8.719, 20.887], [4.537, 0.331, 14.254], [6.214, 2.256, 19.063], [4.595, 9.034, 15.166], [7.597, 4.168, 16.791], [1.554, 4.294, 16.913], [9.801, 4.24, 19.149], [8.052, 7.467, 22.47], [2.894, 9.978, 19.201], [9.796, 3.507, 22.848], [0.891, 2.871, 15.619], [2.705, 0.718, 17.581], [1.047, 7.468, 22.471], [2.754, 4.747, 19.189], [9.797, 6.315, 22.899], [9.8, 10.129, 21.372], [9.8, 1.064, 22.9], [1.048, 5.996, 21.083], [4.566, 8.579, 18.735], [4.514, 7.223, 16.878], [4.491, 9.831, 17.092], [2.616, 0.365, 13.528], [2.8, 3.51, 22.85], [1.049, 2.214, 22.477], [2.216, 2.085, 12.539], [6.098, 1.349, 13.763], [8.139, 8.495, 18.92], [7.48, 3.299, 12.086], [8.064, 3.775, 14.022], [7.614, 6.987, 16.341], [9.625, 4.644, 13.561], [2.134, 1.367, 15.408], [0.528, 3.67, 13.826], [6.169, 9.927, 11.672], [7.929, 8.686, 15.829], [9.775, 0.408, 17.652], [2.744, 6.727, 9.969], [9.601, 8.585, 15.436], [1.008, 8.678, 15.582], [4.534, 4.714, 17.237], [5.53, 3.039, 12.763], [9.759, 6.693, 16.388]]}, "structure_after_r2SCAN": {"cell_angstrom": [10.5, 10.5, 28.0], "elements": "O Si Si O O Si Si O O Si O O Si O O O O O Si O O O O O O O O O Si O O Si O O O Si Si O O O Si O O O Si O O Si O O Si Si Si O Si O O O O Si O O Si Si Si O Si Si O O O O Hf Hf O Hf Hf O O O Hf Hf O O O O O O O O O O Hf O O O Hf Hf Hf O O O O O O Hf O Hf O O O O O O O O O Hf Hf Hf O O O Hf O O O Hf O O Hf Hf Hf O O Hf O O Hf O O Hf O Hf O Mg Mg Mg O O Ge O O O Ge Mg O O Mg O O Mg", "tags": "100010111110100100110000101010101110111100001000010111000110101000100110121112112212122212122221121221112221121211222221211111121211212222111122111111111111111111", "positions_angstrom": [[10.376, 0.125, 9.824], [2.773, 7.508, 5.982], [5.548, 6.995, 6.786], [3.584, 1.217, 7.727], [2.555, 1.589, 9.992], [3.217, 6.475, 8.492], [10.354, 4.804, 10.481], [3.47, 3.9, 10.822], [4.397, 10.048, 9.532], [4.676, 9.524, 11.066], [7.651, 2.641, 9.125], [2.497, 7.604, 7.581], [2.227, 2.853, 10.969], [8.548, 8.969, 5.824], [0.393, 4.509, 6.56], [8.84, 9.568, 11.628], [6.854, 7.806, 7.298], [10.115, 5.268, 8.923], [3.898, 1.069, 9.274], [4.656, 7.712, 13.824], [9.142, 8.653, 8.394], [6.147, 5.694, 6.024], [2.276, 0.732, 5.594], [8.913, 0.657, 7.361], [0.856, 3.553, 10.424], [10.33, 0.14, 5.216], [0.762, 10.286, 12.529], [8.212, 4.478, 7.268], [10.389, 9.893, 11.314], [4.796, 1.503, 5.444], [9.077, 4.561, 11.505], [2.027, 4.667, 6.514], [4.731, 7.91, 11.144], [7.684, 1.442, 12.107], [6.094, 4.271, 10.517], [0.05, 9.358, 8.814], [6.099, 3.227, 9.261], [3.471, 10.133, 11.882], [5.142, 2.022, 9.696], [2.461, 7.377, 12.356], [6.69, 4.342, 6.725], [7.545, 0.778, 5.1], [4.416, 7.71, 5.83], [2.776, 3.269, 6.104], [7.578, 0.075, 11.284], [5.593, 3.934, 7.867], [2.401, 5.958, 5.546], [9.656, 5.201, 7.376], [9.346, 6.672, 6.765], [6.514, 9.87, 14.512], [8.824, 0.057, 5.829], [4.819, 4.164, 11.686], [1.617, 7.195, 11.016], [0.702, 8.511, 10.315], [1.202, 10.078, 5.922], [2.55, 5.073, 8.002], [4.798, 6.534, 8.146], [0.485, 6.099, 11.221], [6.102, 7.951, 18.443], [6.364, 1.635, 5.857], [9.334, 2.944, 15.518], [6.475, 1.238, 7.44], [7.81, 3.473, 15.349], [3.366, 1.736, 6.211], [7.773, 1.135, 8.423], [0.888, 9.844, 7.512], [4.125, 7.146, 12.456], [8.456, 7.984, 7.09], [6.737, 3.186, 5.612], [4.581, 5.603, 12.344], [7.616, 0.136, 9.64], [1.851, 8.677, 5.328], [4.322, 3.808, 18.402], [4.357, 2.77, 22.157], [6.753, 2.256, 15.355], [7.777, 3.923, 18.493], [0.632, 8.95, 18.438], [2.606, 1.621, 22.581], [9.521, 7.906, 18.002], [8.123, 2.159, 17.749], [2.604, 10.687, 21.054], [6.109, 10.685, 21.052], [1.073, 7.462, 16.343], [4.356, 4.022, 20.576], [2.571, 7.939, 18.542], [6.109, 9.313, 22.522], [9.607, 9.312, 22.534], [7.868, 9.274, 20.571], [9.455, 6.478, 14.162], [2.604, 6.874, 22.583], [5.934, 10.536, 18.922], [4.357, 1.298, 20.766], [9.604, 5.432, 21.058], [7.856, 6.55, 20.763], [6.108, 1.62, 22.58], [2.552, 9.471, 14.593], [6.189, 1.316, 17.372], [4.356, 8.02, 22.154], [2.634, 6.519, 17.127], [0.848, 9.274, 20.571], [7.859, 4.024, 20.574], [0.597, 2.324, 17.334], [7.728, 10.25, 16.926], [4.332, 2.308, 17.008], [0.856, 1.301, 20.765], [2.603, 5.433, 21.061], [4.355, 6.547, 20.768], [0.975, 3.942, 18.487], [6.192, 5.298, 18.814], [6.108, 4.062, 22.528], [2.61, 2.712, 18.737], [7.859, 1.301, 20.762], [9.704, 10.384, 18.982], [0.925, 10.259, 16.925], [0.855, 4.023, 20.578], [2.602, 9.313, 22.522], [6.106, 6.872, 22.581], [7.859, 2.768, 22.156], [6.106, 5.434, 21.058], [6.004, 6.508, 17.109], [4.358, 9.272, 20.571], [4.4, 0.676, 14.115], [6.024, 2.791, 18.758], [4.496, 9.327, 15.005], [7.441, 4.639, 16.479], [1.42, 4.726, 16.58], [9.622, 4.767, 18.81], [7.858, 8.02, 22.154], [2.724, 10.495, 18.899], [9.602, 4.06, 22.532], [0.776, 3.264, 15.35], [2.543, 1.222, 17.306], [0.853, 8.021, 22.155], [2.542, 5.282, 18.867], [9.603, 6.868, 22.583], [9.607, 10.682, 21.056], [9.606, 1.617, 22.583], [0.854, 6.549, 20.767], [4.379, 9.09, 18.465], [4.321, 7.751, 16.591], [4.401, 10.337, 16.826], [2.567, 0.64, 13.403], [2.606, 4.063, 22.533], [0.856, 2.767, 22.16], [2.148, 2.372, 12.466], [6.122, 1.375, 13.67], [7.933, 9.042, 18.61], [7.442, 3.366, 11.982], [7.91, 4.121, 13.792], [7.383, 7.526, 15.994], [9.449, 5.016, 13.353], [1.974, 1.705, 15.178], [0.406, 4.12, 13.59], [6.127, 9.985, 11.626], [7.78, 9.208, 15.494], [9.593, 0.932, 17.338], [2.707, 6.737, 9.952], [9.437, 9.054, 15.088], [0.839, 9.123, 15.305], [4.35, 5.246, 16.926], [5.495, 3.08, 12.628], [9.544, 7.162, 16.06]]}, "run_times": ["melt and quench of 2 cells with the learned potential PET-MAD, 64 runs (162 atoms): 1,965 to 5,062 s each on 4 vCPUs (AMD EPYC, Intel Xeon).", "r²SCAN relaxation, 128 runs (162 atoms): 95 to 1,274 s each on 16 vCPUs (AMD EPYC, Intel Xeon).", "HSE06 single point, 3 runs (162 atoms): 422 to 584 s each on 16 vCPUs (AMD EPYC)."]}